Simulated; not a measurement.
{"formula": "HgCd3Te4", "space_group": "I-42m", "property": "Seebeck coefficient against doping and temperature", "of": {"carriers": "electrons"}, "method": {"name": "Boltzmann equation at a constant relaxation time, on HSE06's bands with spin–orbit coupling, as our own script fitted them to its levels and r²SCAN's", "program": "The DFT code and BoltzTraP2 26.3.1", "known_error": "In our tests on 16 doped crystals with gaps under 1 eV in r²SCAN, it missed 66 measured coefficients by 20 μV/K in the median, and nine in ten by under 70."}, "notes": ["BoltzTraP2 interpolated the bands from 126 k-points that symmetry leaves distinct, and misses further points near the edges by about 1 meV.", "Each mass is that of one parabolic band with as many electrons and the same conductivity or Seebeck coefficient.", "The values without an axis are for grains of all orientations side by side.", "While one sign of carrier conducts, the coefficient depends on how the relaxation time changes with energy, and not on its length. The second set of values has scattering in proportion to the density of states, which in doped crystals missed measurements by more, nearly always falling short, and sometimes had the wrong sign.", "The highest power factor is sought among the dopings of 10¹⁷ to 10²¹ per cm³ that give the coefficient the carriers' own sign, and leave the Fermi level within 0.5 eV of the gap.", "Doping only moves the Fermi level in the static crystal's bands, which is crude at 10²¹ per cm³. Phonon drag and polarons are left out, and whether the crystal can be so doped or so heated isn't calculated.", "The remaining notes are on the crystal's structure and ground state.", "Without spin–orbit coupling, a narrow gap in r²SCAN+rVV10 of a compound of Sb, Te, Hg or Tl can be too wide as well as too narrow.", "With spin–orbit coupling a gap in r²SCAN+rVV10 is usually too narrow, so it needn't be nearer the real one than the gap without."], "caution": "Some of these results are doubtful; see the notes after them.", "structure": {"cell": {"a": 6.518, "c": 13.042}, "sites": [["Hg", "2a", 0, 0, 0], ["Cd", "2b", 0, 0, 0.5], ["Cd", "4d", 0, 0.5, 0.25], ["Te", "8i", 0.2494, 0.2494, 0.3747]], "relaxed_in": "r²SCAN+rVV10", "starting_structure": "a calculated one from the Alexandria database"}, "values": {"net_doping_per_cm3": [1e+18, 1e+19, 1e+20, 1e+21], "seebeck_coefficient_microvolt_per_K": {"300 K": [-174, -55, null, null], "600 K": [-262, -106, null, null], "900 K": [-320, -149, null, null]}, "seebeck_coefficient_with_scattering_by_density_of_states_microvolt_per_K": {"300 K": [-123, -22, null, null], "600 K": [-200, -51, null, null], "900 K": [-251, -83, null, null]}, "seebeck_coefficient_by_axis_microvolt_per_K": {"a": {"300 K": [-173, -55, null, null], "600 K": [-262, -106, null, null], "900 K": [-320, -149, null, null]}, "c": {"300 K": [-174, -55, null, null], "600 K": [-262, -105, null, null], "900 K": [-320, -149, null, null]}}, "conductivity_over_relaxation_time_1e18_per_ohm_m_s": {"300 K": [0.33, 2.6, null, null], "600 K": [0.3, 2.5, null, null], "900 K": [0.27, 2.3, null, null]}, "conductivity_over_relaxation_time_by_axis_1e18_per_ohm_m_s": {"a": {"300 K": [0.33, 2.7, null, null], "600 K": [0.3, 2.5, null, null], "900 K": [0.27, 2.3, null, null]}, "c": {"300 K": [0.33, 2.6, null, null], "600 K": [0.29, 2.5, null, null], "900 K": [0.26, 2.3, null, null]}}, "undoped_seebeck_coefficient_microvolt_per_K": {"600 K": -510, "900 K": -332}, "undoped_seebeck_coefficient_with_scattering_by_density_of_states_microvolt_per_K": {"600 K": -719, "900 K": -476}, "undoped_seebeck_coefficient_by_axis_microvolt_per_K": {"a": {"600 K": -511, "900 K": -332}, "c": {"600 K": -509, "900 K": -330}}, "undoped_conductivity_over_relaxation_time_1e18_per_ohm_m_s": {"600 K": 0.00069, "900 K": 0.02}, "undoped_conductivity_over_relaxation_time_by_axis_1e18_per_ohm_m_s": {"a": {"600 K": 0.0007, "900 K": 0.021}, "c": {"600 K": 0.00069, "900 K": 0.02}}, "undoped_carriers_of_each_sign_per_cm3": {"600 K": 1900000000000000.0, "900 K": 6.4e+16}, "fermi_level_above_the_conduction_band_bottom_eV": {"300 K": [0.03, 0.19, null, null], "600 K": [-0.02, 0.17, null, null], "900 K": [-0.09, 0.14, null, null]}, "conductivity_mass_in_electron_masses": {"300 K": [0.085, 0.11, null, null], "600 K": [0.095, 0.11, null, null], "900 K": [0.11, 0.12, null, null]}, "seebeck_mass_in_electron_masses": {"300 K": [0.076, 0.086, null, null], "600 K": [0.081, 0.089, null, null], "900 K": [0.087, 0.094, null, null]}, "highest_power_factor_over_relaxation_time_1e10_W_per_m_K2_s": {"300 K": 1.0, "600 K": 2.9, "900 K": 5.2}, "doping_at_that_power_factor_per_cm3": {"300 K": 2e+18, "600 K": 6e+18, "900 K": 1e+19}, "seebeck_coefficient_at_that_power_factor_microvolt_per_K": {"300 K": -137, "600 K": -135, "900 K": -131}, "gap_of_these_bands_eV": 0.87}, "ground_state": {"method": "r²SCAN+rVV10", "program": "dft", "energy_above_hull_meV_per_atom": 3, "magnetic_order": "none"}, "notes_on_the_results": {"notes": ["The bands are r²SCAN's, corrected by a fit to HSE06's own levels at 35 k-points. Near the edges the fit misses a point that is left out of it by about 1 meV, on average.", "The bands have a gap of 0.87 eV, against a gap of 0.52 eV in r²SCAN with spin–orbit coupling.", "Within 0.3 eV of their bottom, the conduction bands have minima at Γ (one valley).", "The undoped values hang on the gap, and the coefficient above all on the assumption that electrons and holes have the same relaxation time. At 600 and 900 K they hold only for a perfect crystal, since a real one's defects can outnumber so few carriers. At 300 K the gap is too wide for the sums to give them.", "A null Seebeck coefficient at one doping is where the Fermi level would lie over 0.5 eV beyond the gap, which wasn't calculated."]}, "run_times": {"this_property": ["r²SCAN single point, 2 runs (8 atoms): 5 s (32 k-points) and 15 s (147 k-points) on 4 vCPUs (Intel Xeon 6975P-C).", "r²SCAN single point with band energies, 2 runs (8 atoms, 75 k-points): 20 s (bands at 3 k-points) and 22 s (bands at 61 k-points) on 4 vCPUs (AMD EPYC).", "r²SCAN+SOC single point with band energies, 5 runs (8 atoms, 75 k-points): from 13 s (bands at 5 k-points) to 84 s (bands at 70 k-points) on 16 vCPUs, summing to 2.6 min.", "Gaussian-process model of a hybrid's correction to the bands, 3 runs: 1 to 2 s each on 4 vCPUs (Intel Xeon), summing to 4 s.", "HSE06+SOC single point with band energies, 2 runs (8 atoms, 16 k-points, light settings): 5.0 min (bands at 12 k-points) and 6.9 min (bands at 18 k-points) on 16 vCPUs (AMD EPYC).", "BoltzTraP2, band interpolation and Boltzmann transport (8 atoms, 8 bands, 126 irreducible k-points): 6 s on 4 vCPUs (Intel Xeon).", "BoltzTraP2, band interpolation and search for valleys (8 atoms, 8 bands, 126 irreducible k-points): 5 s on 4 vCPUs (Intel Xeon).", "Together these used 4.0 vCPU-hours."]}}